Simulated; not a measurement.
{"formula": "KAl(NH2)4", "space_group": "C222_1", "property": "spin–orbit splittings at the band edges", "method": {"name": "r²SCAN with spin–orbit coupling", "program": "dft", "known_error": "In our tests on 11 semiconductors with no atom heavier than tellurium, r²SCAN's split-off energies were typically 5% under the measured ones (in Carrier and Wei, arXiv:cond-mat/0403409), while its gaps are usually too narrow, and its spin splittings have had only one test against measurement (Sakano et al., arXiv:1205.3005)."}, "notes": ["The bands, and so the gap, were made self-consistent with spin–orbit coupling, with no atom moved.", "Coordinates of k are in the reciprocal axes of the conventional cell.", "The remaining notes are on the crystal's structure and ground state.", "The gap in r²SCAN is typically 20 to 30% too narrow, by our tests."], "caution": "The crystal's structure or ground state is in some doubt; see the notes after the results.", "values": {"r²SCAN_gap_without_the_coupling_eV": 3.48, "r²SCAN_gap_with_the_coupling_eV": 3.48, "valence_top_at": "zone-boundary point k = (0, 1, 0)", "conduction_bottom_at": "Γ", "valence_spin_splitting_meV": 0, "valence_spin_splitting_coefficient_α_eV_Å": "under 0.05", "conduction_spin_splitting_meV": 0, "conduction_spin_splitting_coefficient_α_eV_Å": "under 0.05"}, "structure": {"cell": {"a": 5.774, "b": 10.014, "c": 9.762}, "sites": [["K", "4b", 0, 0.2428, 0.25], ["Al", "4a", 0.4462, 0, 0], ["N", "8c", 0.1537, 0.3637, 0.96], ["N", "8c", 0.2533, 0.0173, 0.8501], ["H", "8c", 0.08, 0.0278, 0.8601], ["H", "8c", 0.1095, 0.2711, 0.9276], ["H", "8c", 0.1975, 0.1456, 0.514], ["H", "8c", 0.2126, 0.4786, 0.744]], "relaxed_in": "r²SCAN", "starting_structure": "a calculated one from the Open Quantum Materials Database"}, "ground_state": {"method": "r²SCAN", "program": "dft", "energy_above_hull_meV_per_atom": 0, "magnetic_order": "none"}, "notes_on_the_results": {"notes": ["Without the coupling, neither edge is a threefold level that lies clear of the other bands, so no split-off energy is given.", "Spins at the valence edge: the band's two branches lie within 1 meV of each other. Near the zone-boundary point k = (0, 1, 0) they have no splitting that is linear in k, or one with a coefficient under 0.05 eV Å.", "Spins at the conduction edge: the band's two branches lie within 1 meV of each other. Near Γ they have no splitting that is linear in k, or one with a coefficient under 0.05 eV Å.", "The remaining notes are on the crystal's structure and ground state.", "Learned potentials relaxed some other structures of this formula and put them higher, and DFT didn't calculate them, so one may still be lower."]}, "run_times": {"this_property": ["r²SCAN+SOC single point with band energies (28 atoms, 32 k-points, with a search for the band edges over many further k-points): 26 s on 16 vCPUs (Intel Xeon)."]}}